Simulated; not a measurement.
{"formula": "C10H14MnO9", "space_group": "P-1", "property": "magnetic ground state among collinear orders", "method": {"name": "r²SCAN+rVV10", "program": "dft", "known_error": "On insulators without a U in our tests, it told rightly whether a magnet has a net moment or is an antiferromagnet in 124 of 135, missed measured ordered moments by 0.4 μB on average, and gave an order to 9 of 22 that really have none. Its competing phases and elements may have used one too. Put on one zero, their energies agreed within 0.13 meV per atom in nine of ten, but about one magnetic run in fifty ended in another state."}, "notes": ["The moments are spins alone, and a site's is that within a sphere whose radius is about 0.4 of its atom's shortest bond.", "A label such as Mn1 counts that element's sites, in the structure's order.", "Without a U, the gap in r²SCAN+rVV10 of a compound with moments on an open d shell can be several times too narrow."], "caution": "Some of these results are doubtful; see the notes after them.", "values": {"magnetic_order": "antiferromagnetic", "kind_of_order_is_decided_in_this_method": true, "net_moment_μB_per_formula_unit": 0.0, "site_moments_μB": {"Mn1": [4.21, -4.21], "Mn2": [4.22, -4.22]}, "list_of_orders": [{"order": "the ground state's order (spins opposed in all of the Mn1–Mn1 pairs at 4.75 Å, none at 5.53 Å and none of the Mn1–Mn2 pairs at 11.25 Å)", "energy_meV_per_magnetic_atom": -2.7}, {"order": "spins opposed in all of the Mn1–Mn1 pairs at 4.75 Å, none at 5.53 Å and all of the Mn1–Mn2 pairs at 11.25 Å", "energy_meV_per_magnetic_atom": -2.7}, {"order": "spins opposed in all of the Mn1–Mn1 pairs at 4.75 Å, none at 5.53 Å and half of the Mn1–Mn2 pairs at 11.25 Å", "energy_meV_per_magnetic_atom": -2.7}, {"order": "parallel spins", "energy_meV_per_magnetic_atom": 0}]}, "structure": {"cell": {"a": 4.747, "b": 5.528, "c": 22.382, "alpha": 86.47, "beta": 85.23, "gamma": 86.29}, "sites": [["Mn", "1a", 0, 0, 0], ["Mn", "1f", 0.5, 0, 0.5], ["H", "2i", 0.004, 0.5167, 0.3338], ["H", "2i", 0.0455, 0.3037, 0.5064], ["H", "2i", 0.1093, 0.8924, 0.8489], ["H", "2i", 0.0944, 0.9633, 0.4164], ["H", "2i", 0.1477, 0.2189, 0.7675], ["H", "2i", 0.148, 0.4803, 0.2318], ["H", "2i", 0.1557, 0.6041, 0.1183], ["H", "2i", 0.2323, 0.6225, 0.7099], ["H", "2i", 0.2233, 0.5295, 0.9574], ["H", "2i", 0.2886, 0.3937, 0.4574], ["H", "2i", 0.303, 0.7739, 0.172], ["H", "2i", 0.325, 0.7387, 0.4116], ["H", "2i", 0.432, 0.7335, 0.9611], ["H", "2i", 0.4651, 0.8036, 0.3136], ["C", "2i", 0.1088, 0.648, 0.6706], ["C", "2i", 0.278, 0.885, 0.8132], ["C", "2i", 0.3105, 0.6851, 0.6151], ["C", "2i", 0.2866, 0.1452, 0.2782], ["C", "2i", 0.3018, 0.0654, 0.7676], ["C", "2i", 0.3024, 0.3284, 0.2323], ["C", "2i", 0.3523, 0.6715, 0.1317], ["C", "2i", 0.479, 0.6892, 0.8131], ["C", "2i", 0.4738, 0.8466, 0.0828], ["C", "2i", 0.482, 0.9456, 0.2781], ["O", "2i", 0.0851, 0.1469, 0.3248], ["O", "2i", 0.2428, 0.8501, 0.5764], ["O", "2i", 0.2461, 0.3323, 0.4994], ["O", "2i", 0.253, 0.6726, 0.979], ["O", "2i", 0.2262, 0.8545, 0.4384], ["O", "2i", 0.2753, 0.1984, 0.9384], ["O", "2i", 0.3149, 0.0276, 0.0671], ["O", "2i", 0.4399, 0.5199, 0.8591], ["O", "2i", 0.4694, 0.4533, 0.3884]], "relaxed_in": "r²SCAN+rVV10", "starting_structure": "a measured one from the Crystallography Open Database"}, "ground_state": {"method": "r²SCAN+rVV10", "program": "dft", "energy_above_hull_meV_per_atom": 166}, "notes_on_the_results": {"notes": ["By their coarse meshes of k-points, the list's energies can be several meV off.", "Its volume ends 7% smaller than in the measured structure from which it began. The calculation leaves out thermal and zero-point expansion.", "Spins are opposed in all of the Mn1–Mn1 pairs at 4.75 Å and in all of the Mn2–Mn2 pairs at 4.75 Å. The spins form alternating (101) layers, 4.7 Å apart.", "This is the lowest state found from 12 collinear starts. The list's distances and energies, per Mn, are from rougher runs with fewer k-points, on the structure relaxed from parallel spins. With the two compared states relaxed and with the full k-points, this state lies 2.7 meV per Mn below parallel spins. The list leaves out further states, from −2.5 up."]}}